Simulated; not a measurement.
{"formula": "Na3In3TeS8", "space_group": "R-3m", "property": "refractive index and optical absorption", "method": {"name": "r²SCAN by independent particles, moved to HSE06's gap, without excitons, local fields, phonons or spin–orbit coupling", "program": "dft", "known_error": "In our tests on 54 crystals with direct gaps over 1.2 eV, it missed the refractive index measured below the gap by 3% on average, while Abbe numbers were about a quarter too high, and absorption near the edge was often only half the measured."}, "notes": ["The onsets share the error of HSE06's gap. In our tests on 150 semiconductors to which it gave 1 to 4 eV, HSE06 missed the measured gap by 0.3 eV on average, and was up to about 1 eV too narrow in ionic ones.", "Coordinates of k are in the reciprocal axes of the conventional cell.", "The remaining notes are on the crystal's structure and ground state.", "The gap in r²SCAN is typically 20 to 30% too narrow, by our tests."], "caution": "Some of these results are doubtful; see the notes after them.", "values": {"refractive_index_at_long_wavelengths": 2.65, "electronic_permittivity": 7.0, "refractive_index_at_589_nm": 3.01, "refractive_index_at_589_nm_by_polarisation": {"across c": 3.13, "along c": 2.73}, "birefringence_at_long_wavelengths": 0.219, "birefringence_at_589_nm": 0.398, "abbe_number": null, "onset_of_direct_absorption_at_1_per_μm_eV": 2.35, "onset_above_band_gap_eV": 0.47, "onset_of_direct_absorption_at_10_per_μm_eV": 2.5, "direct_absorption_at_589_nm_per_μm": 0, "efficiency_of_an_ideal_solar_cell_0.5_μm_thick_by_direct_absorption_percent": 11.7}, "structure": {"cell": {"a": 7.623, "c": 20.149}, "sites": [["Na", "9d", 0.5, 0, 0.5], ["In", "9e", 0.5, 0, 0], ["Te", "3a", 0, 0, 0], ["S", "6c", 0, 0, 0.2612], ["S", "18h", 0.165, 0.835, 0.5926]], "relaxed_in": "r²SCAN", "starting_structure": "a calculated one from the Alexandria database"}, "ground_state": {"method": "r²SCAN", "program": "dft", "energy_above_hull_meV_per_atom": 20, "magnetic_order": "none"}, "notes_on_the_results": {"notes": ["Every transition is moved up by 0.41 eV, which makes the least direct gap 2.35 eV, as in HSE06. The band gap in HSE06 is 1.87 eV, and without phonons nothing is absorbed between the two.", "The transition across r²SCAN's least direct gap, at the zone-boundary point k = (0.5, 0, 0.5), is allowed: its Kane energy 2|p|²/m is 1.55 eV, as a mean over polarisations (2.2 across c and 0.22 along c).", "The polarisations' onsets lie close together: their spread, from where one reaches 1 per μm to where all do, is 0.07 eV.", "Up to 9 eV, the mean ε₂, smoothed by 0.1 eV, has peaks of 3.8 at 2.7 eV, 9.4 at 4.6 eV and 7.0 at 8.2 eV.", "The mean index rises by 0.4510 from 656 to 486 nm, for an Abbe number of 4.5, which doesn't count, since the crystal absorbs at or near those wavelengths.", "Sunlight (AM1.5G) offers 17.6 mA/cm² above the band gap of 1.87 eV, of which a film 500 nm thick on a mirror, with no reflection at its front, absorbs 8.2 by direct transitions. With only the radiative loss of a perfect absorber with that gap, a film's efficiency would be 11.7%. With so indirect a gap a real film also absorbs with a phonon's help, as silicon does, and could be far more efficient.", "Spin–orbit coupling, which is left out, narrows the least direct gap by 0.06 eV, and may move the onsets by as much."]}, "run_times": {"this_property": ["HSE06 single point with band energies (15 atoms, 4×4×4 k-mesh, bands at 1 k-point): 14 s on 16 vCPUs (AMD EPYC).", "r²SCAN single point with independent-particle optics (15 atoms, 4×4×4 k-mesh, 129 bands, k·p interpolation between the k-points): 65 s on 4 vCPUs (Intel Xeon).", "r²SCAN single point with independent-particle optics (15 atoms, 4×4×4 k-mesh, 1 k-point for the optics, 26 empty bands): 26 s on 4 vCPUs (Intel Xeon).", "Together these used 9.8 vCPU-minutes."]}}